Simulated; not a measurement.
{"formula": "Y3Rh2Si4", "space_group": "C2/m", "property": "electric field gradients and quadrupole couplings", "method": {"name": "r²SCAN", "program": "dft", "known_error": "In our tests on 74 crystals, 83 quadrupole couplings of various elements lay typically 10% from the measured ones, and within 25% four times in five, though small ones can be far off."}, "notes": ["The gradients are for atoms at rest. Vzz is the tensor's principal value of largest size. A site's number counts its element's sites in the structure's order."], "caution": "Some of these results are doubtful; see the notes after them.", "structure": {"cell": {"a": 10.714, "b": 4.128, "c": 8.011, "beta": 108.25}, "sites": [["Y", "2a", 0, 0, 0], ["Y", "4i", 0.3826, 0, 0.3037], ["Rh", "4i", 0.31, 0, 0.638], ["Si", "4i", 0.0976, 0, 0.4053], ["Si", "4i", 0.2797, 0, 0.9258]], "relaxed_in": "r²SCAN", "starting_structure": "a calculated one from the Alexandria database"}, "values": {"sites": {"Y1": {"Vzz_1e21_V_per_m2": -2.5, "asymmetry": 0.48}, "Y2": {"Vzz_1e21_V_per_m2": -3.04, "asymmetry": 0.21}, "Rh": {"Vzz_1e21_V_per_m2": 6.17, "asymmetry": 0.73, "Vzz_axis": "towards a neighbouring Si"}, "Si1": {"Vzz_1e21_V_per_m2": 4.07, "asymmetry": 0.87}, "Si2": {"Vzz_1e21_V_per_m2": -4.22, "asymmetry": 0.62}}}, "ground_state": {"method": "r²SCAN", "program": "dft", "energy_above_hull_meV_per_atom": 57, "magnetic_order": "none"}, "notes_on_the_results": {"notes": ["By Löwdin's projections, Rh's d orbitals hold 8.38 electrons, and dxy + dx²−y² − (dxz + dyz)/2 − dz² is +0.07, with z along the axis of Vzz. These counts move charge from anions to cations, so they compare only between sites with like neighbours, and to about 0.03 electron. A positive imbalance makes Vzz more positive, but uneven p orbitals, which aren't counted, often outweigh it.", "At Y1, Y2, Si1 and Si2, a coarser mesh of k-points may change the gradient by up to a quarter, or by 0.04 × 10²¹ V/m² where it is small.", "Where the asymmetry is near 1, Vzz's sign and axis say little."]}, "run_times": {"this_property": ["r²SCAN single point with electric field gradients, 2 runs (9 atoms): 13 s (1,280 k-points) and 27 s (2,800 k-points) on 16 vCPUs (AMD EPYC).", "r²SCAN single point (9 atoms, 576 k-points): 11 s on 16 vCPUs (AMD EPYC).", "Together these used 14 vCPU-minutes."]}}